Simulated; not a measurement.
{"subject": "A step of wet etching: the Ti–O bond of Ti(OH)₃–OTi(OH)₃, attacked in water by water, with 6 further water molecules", "context": "The cluster is a free molecule that stands for one site of TiO₂, with no lattice to hold it. A metal starts with at most four neighbours here, fewer than it has in many solids, and so may react far more easily than its film. Its levels include its uptake of water, which is taken to be fast, so they aren't like for like with a nonmetal's. It can take up only the case's own few waters, which it shares with any second metal, so it may still have too few. The etchant is met in rinses and every aqueous bath. Clusters and etchants are crossed systematically, so this needn't be a workable etch, and one step's rate isn't a film's etch rate.", "cluster_smiles": "[OH][Ti]([OH])([OH])[O:2][Ti:1]([OH])([OH])[OH]", "etchant_smiles": "[OH2:3]", "numbered_atoms": "1 is the centre, 2 leaves it, and 3 or an atom like it attacks. Protons on N, O, S and halogens are free to move, so the names are of the starting forms.", "total_charge": 0, "method": {"search": "A learned potential (OrbMol-v2), with a correction for the solvent that we fitted to DFT, searched at random for the complexes, intermediates and saddles, with protons passing directly or by way of the other molecules. It kept only paths on which the named etchant breaks the named bond, though a water may bind the centre too, and which leave the cluster's other bonds whole. So an attack by another of the molecules, on another bond or on a capping group may be faster. It also left out structures with a further bridge to a metal, which can be much lower. Most of that search ran on a quicker network that we taught to copy the potential, which then refined the lowest. A second search tried more of the waters on each metal, and other ways of sharing them and their protons, at the minima and saddles of the likelier paths, and a third did so again at those that then seemed to decide the barrier. DFT converged those that seemed clearly lower, and ωB97M-V chose among them. B3LYP-D4 binds each of a metal's ligands about 10 kJ/mol more weakly than ωB97M-V. That, and its liking for H₃O⁺, were then allowed for in choosing those forms, the paths and the side wells. All structures are closed shells, so no path by way of radicals, or of the solid's own electrons and holes, was searched.", "structures_and_vibrations": "B3LYP-D4 in PySCF, in a C-PCM continuum of water with SMD's radii (but at least 2 Å for metals), then converged the lowest candidates, followed each saddle downhill to both its ends by relaxations in short steps, and gave the vibrations, by differences of its forces. Its basis is def2-SVP on H to F, and def2-TZVP on heavier atoms without the main groups' f functions, with diffuse functions on N, chalcogens and halogens. Every structure, vibration and energy here is from DFT or beyond. ", "energies": "Final energies are single points by PySCF, in the def2-TZVPD basis with density fitting, in SMD's continuum of water at 25 °C, with SMD18's radii for Br and I and at least 2 Å for each metal. Elements past Kr have def2's scalar-relativistic core potentials, and there is no other relativity, no spin–orbit coupling and no counterpoise correction. The second continuum is C-PCM, with 1.2 times the van der Waals radii (1.32 Å for H, and at least 2.4 Å for metals) and no surface tensions. The values in a vacuum are on the same structures. There most ions with two or more negative charges don't bind their last electrons, which only the basis holds in. CCSD(T) is a composite estimate of its basis limit in a vacuum, with ωB97M-V's solvation energy added: Hartree–Fock in quadruple zeta, MP2's correlation extrapolated from triple and quadruple zeta (both by PySCF), and Psi4's DLPNO-CCSD(T) less its local MP2 in triple zeta, with its normal cut-offs, but for a tight one on pairs and looser ones on triples. The bases are jun-cc-pV(n+d)Z for H, B to F and Al to Cl, cc-pwCVnZ for the d block, and aug-cc-pwCVnZ less its highest diffuse shell for the heavier p block, with core potentials from Cu on. The d block's outer cores and the heavier p block's d shells are correlated, and other cores are frozen. On 14 small reactions of ours, the local approximation was 0.014 eV (0.6% of their mean size) from canonical CCSD(T) on average, and at most 0.04 eV (3%), and bound every complex a little too weakly.", "charges_and_bond_orders": "Charges, Wiberg's bond orders (both in intrinsic atomic orbitals) and frontier levels are ωB97M-V's in SMD. Atoms are numbered by their lines in that point's own structure, and angles are in degrees.", "free_energies": "A free energy adds to each method's energy the zero-point and thermal terms of a rigid rotor and harmonic oscillator, with Grimme's free-rotor entropy for soft modes, at 1 mol/L. Each state is the lowest arrangement that was found for it, with no symmetry number or entropy of conformers, so values are for one bond. Changes of conformer and of hydrogen bonds, the moves of protons away from an intermediate's centre or within the reactants' and products' complexes, and a metal's uptake of water are all taken to be fast.", "barriers_and_rates": "The barrier is the largest rise in free energy along the path, from the separate reactants, their complex, or any intermediate that is reached before that rise's top. B3LYP-D4, with estimated thermal terms, judges which minima off the path are so reached. But where such a minimum seemed deep enough to raise the barrier, and its way in lay within about 30 kJ/mol of that top, ωB97M-V at 25 °C settles it for all methods. Every method's barrier is along the path that is lowest by ωB97M-V, which needn't be its own lowest. Rates are Eyring's, with no tunnelling or recrossing. The continuum is that of pure water at 25 °C at every temperature, which is a rough stand-in for a hot or concentrated bath, and its own entropy is counted in the energy. Bringing molecules together costs a gas's entropy here, so a barrier from the separate reactants probably grows too fast with temperature, by roughly 15 kJ/mol in 100 K, and these rates give no reliable activation energy."}, "known_errors": "These calculations missed their check against measurements, in every method. On 31 measured rates of molecules in water, ωB97M-V's barriers are 13 kJ/mol (17%) off on average, which is over a hundredfold in rate. It orders 49 of 53 clearly different pairs of molecules' rates rightly, but its differences are about as far off as the measured ones are large. Against 19 etch rates of Si, Ge and their compounds, each taken as one site's barrier, it's 27 kJ/mol (30%) off, and orders only 16 of 21 clear pairs rightly, so it doesn't predict selectivities. Its 22 activation energies are 30 kJ/mol (51%) too low on average. No molecule tested an oxidation, fluoride's attack on Si, or any bond of Si or Ge but Si–O, and nothing tested HfO₂, ZrO₂, a low-k film or any III–V compound but AlN. For metals, ωB97M-V's barriers are 15 kJ/mol (29%) too low on average for eight exchanges on dissolved Al and Ga. Against nine etch rates of metals' oxides they are 44 (54%) too low, and order only 8 of 14 clear pairs rightly. In our own tests, three new searches in place of the one, with an earlier and less thorough way of following them up, moved 102 barriers by 4 kJ/mol (6%) on average, 13 of them by over 10, and by at most 26. Converging and vibrating the structures again in a triple-zeta basis on every atom moved 21 smaller cases' barriers by 1.2 kJ/mol (1.4%) on average, and by at most 4. The forces leave out the grid's response. Adding it, on a finer grid, moved 34 structures' free energies by 0.3 kJ/mol on average (0.4% of a typical barrier), and by at most 3.", "separate_reactants": {"about": "The zero of every level is the cluster alone at 1 mol/L, and the etchant together with its waters at 7.9 mol/L, which is pure water's 55.3 shared among such clusters, each in the continuum. Its metal has taken up no more water there, so the other levels include any that it then binds.", "cluster": {"centre": "Ti6", "centre's_charge": 1.53, "centre's_neighbours": [{"atoms": "Ti6–O5", "group": "O(Ti), which leaves", "length_ang": 1.803, "bond_order": 0.99, "charge": -0.75, "hydrogen_bonds_accepted": 0}, {"atoms": "Ti6–O7", "group": "OH", "length_ang": 1.813, "bond_order": 0.99, "charge": -0.79, "hydrogen_bonds_accepted": 0, "angle_from_the_leaving_atom": 113}, {"atoms": "Ti6–O8", "group": "OH", "length_ang": 1.843, "bond_order": 0.87, "charge": -0.8, "hydrogen_bonds_accepted": 1, "angle_from_the_leaving_atom": 102}, {"atoms": "Ti6–O9", "group": "OH", "length_ang": 1.822, "bond_order": 0.96, "charge": -0.8, "hydrogen_bonds_accepted": 0, "angle_from_the_leaving_atom": 112}], "highest_filled_eV": -11.124, "lowest_empty_eV": 0.459}, "etchant_with_its_waters": {"molecules": "7 H₂O", "highest_filled_eV": -11.264}}, "mechanism": "hydrolysis, in which the metal's uptake of water isn't counted as a step of its own", "lowest_path_found": [{"point": "the reactants' complex", "molecules": "Ti₂H₁₂O₁₀ + 4 H₂O", "free_energy_at_25_C_kJ_per_mol": {"ωB97M-V": -7.9, "PBE0-D3(BJ)": 7.8, "r²SCAN-D4": -8.6, "LC-ωPBE-D3(BJ)": -4.1, "ωB97M-V in C-PCM": -12.7}, "energy_without_thermal_terms_by_ωB97M-V_kJ_per_mol": -94.7, "centre": "Ti6", "centre's_charge": 1.49, "centre's_neighbours": [{"atoms": "Ti6–O5", "group": "O(Ti), which leaves", "length_ang": 1.757, "bond_order": 1.18, "charge": -0.74, "hydrogen_bonds_accepted": 0}, {"atoms": "Ti6–O7", "group": "OH", "length_ang": 1.871, "bond_order": 0.85, "charge": -0.79, "hydrogen_bonds_accepted": 1, "angle_from_the_leaving_atom": 98}, {"atoms": "Ti6–O8", "group": "OH", "length_ang": 1.906, "bond_order": 0.71, "charge": -0.85, "hydrogen_bonds_accepted": 1, "angle_from_the_leaving_atom": 114}, {"atoms": "Ti6–O9", "group": "OH", "length_ang": 1.873, "bond_order": 0.83, "charge": -0.85, "hydrogen_bonds_accepted": 0, "angle_from_the_leaving_atom": 116}, {"atoms": "Ti6–O13", "group": "OH₂", "length_ang": 2.245, "bond_order": 0.25, "charge": -0.74, "hydrogen_bonds_accepted": 0, "angle_from_the_leaving_atom": 89}]}, {"point": "saddle 1", "what": "Between the two ends of its descents, Ti6–O5 breaks.", "unstable_mode_per_cm": "37i", "that_mode_mostly_changes": ["O5–Ti6"], "free_energy_at_25_C_kJ_per_mol": {"ωB97M-V": 25.5, "PBE0-D3(BJ)": 42.2, "r²SCAN-D4": 24.9, "LC-ωPBE-D3(BJ)": 23.6, "ωB97M-V in C-PCM": 27.6}, "energy_without_thermal_terms_by_ωB97M-V_kJ_per_mol": -65.0, "centre": "Ti6", "centre's_charge": 1.39, "centre's_neighbours": [{"atoms": "Ti6–O5", "group": "O(Ti), which leaves", "length_ang": 2.991, "bond_order": 0.04, "charge": -0.69, "hydrogen_bonds_accepted": 1}, {"atoms": "Ti6–O7", "group": "OH", "length_ang": 1.909, "bond_order": 0.73, "charge": -0.84, "hydrogen_bonds_accepted": 1, "angle_from_the_leaving_atom": 74}, {"atoms": "Ti6–O8", "group": "OH", "length_ang": 1.941, "bond_order": 0.64, "charge": -0.84, "hydrogen_bonds_accepted": 1, "angle_from_the_leaving_atom": 93}, {"atoms": "Ti6–O9", "group": "O", "length_ang": 1.65, "bond_order": 1.9, "charge": -0.71, "hydrogen_bonds_accepted": 0, "angle_from_the_leaving_atom": 159}, {"atoms": "Ti6–O10", "group": "OH₂", "length_ang": 2.158, "bond_order": 0.31, "charge": -0.75, "hydrogen_bonds_accepted": 0, "angle_from_the_leaving_atom": 57}, {"atoms": "Ti6–O14", "group": "OH₂", "length_ang": 2.142, "bond_order": 0.33, "charge": -0.74, "hydrogen_bonds_accepted": 0, "angle_from_the_leaving_atom": 76}]}, {"point": "the products' complex", "molecules": "TiH₈O₆ + TiH₆O₅ + 3 H₂O", "free_energy_at_25_C_kJ_per_mol": {"ωB97M-V": 25.0, "PBE0-D3(BJ)": 39.5, "r²SCAN-D4": 23.4, "LC-ωPBE-D3(BJ)": 22.3, "ωB97M-V in C-PCM": 30.5}, "energy_without_thermal_terms_by_ωB97M-V_kJ_per_mol": -62.8, "centre": "Ti6", "centre's_charge": 1.4, "centre's_neighbours": [{"atoms": "Ti6–O5", "group": "O(Ti), which leaves", "length_ang": 3.381, "bond_order": 0, "charge": -0.69, "hydrogen_bonds_accepted": 1}, {"atoms": "Ti6–O7", "group": "OH", "length_ang": 1.906, "bond_order": 0.74, "charge": -0.84, "hydrogen_bonds_accepted": 1}, {"atoms": "Ti6–O8", "group": "OH", "length_ang": 1.941, "bond_order": 0.64, "charge": -0.85, "hydrogen_bonds_accepted": 1}, {"atoms": "Ti6–O9", "group": "O", "length_ang": 1.651, "bond_order": 1.89, "charge": -0.72, "hydrogen_bonds_accepted": 0}, {"atoms": "Ti6–O10", "group": "OH₂", "length_ang": 2.13, "bond_order": 0.34, "charge": -0.75, "hydrogen_bonds_accepted": 0}, {"atoms": "Ti6–O14", "group": "OH₂", "length_ang": 2.143, "bond_order": 0.33, "charge": -0.74, "hydrogen_bonds_accepted": 0}]}], "barrier": {"at_25_C_kJ_per_mol": {"ωB97M-V": 33.4, "PBE0-D3(BJ)": 42.2, "r²SCAN-D4": 33.5, "LC-ωPBE-D3(BJ)": 27.7, "ωB97M-V in C-PCM": 43.2}, "range_over_the_methods_kJ_per_mol": 15.5, "that_range_as_percent_of_ωB97M-V's_barrier": 46, "by_ωB97M-V_it_runs": "from the reactants' complex to saddle 1", "its_parts_by_ωB97M-V_kJ_per_mol": {"energy_in_a_vacuum": 62.4, "the_continuum": -32.6, "zero_point_energy": -0.1, "thermal_enthalpy": -3.5, "minus_T_times_entropy": 7.2}, "the_same_rise_by_the_structures'_B3LYP-D4_kJ_per_mol": 35.5}, "rates": [{"celsius": 25, "barrier_by_ωB97M-V_kJ_per_mol": 33.4, "log10_of_the_rate_per_second_in_pure_water": {"ωB97M-V": 7.0, "PBE0-D3(BJ)": 5.4, "r²SCAN-D4": 6.9, "LC-ωPBE-D3(BJ)": 7.9, "ωB97M-V in C-PCM": 5.2}}, {"celsius": 80, "barrier_by_ωB97M-V_kJ_per_mol": 38.7, "log10_of_the_rate_per_second_in_pure_water": {"ωB97M-V": 7.1, "PBE0-D3(BJ)": 4.7, "r²SCAN-D4": 7.2, "LC-ωPBE-D3(BJ)": 7.4, "ωB97M-V in C-PCM": 6.4}}, {"celsius": 160, "barrier_by_ωB97M-V_kJ_per_mol": 58.0, "log10_of_the_rate_per_second_in_pure_water": {"ωB97M-V": 6.0, "PBE0-D3(BJ)": 3.9, "r²SCAN-D4": 6.0, "LC-ωPBE-D3(BJ)": 6.2, "ωB97M-V in C-PCM": 5.6}}], "net_reaction": {"about": "That bond's reaction with the neutral reagent, between separate molecules in the continuum with no explicit water, each at 1 mol/L but for water, which is pure. Against eight measured equilibria, ωB97M-V's net reactions are 28 kJ/mol (109%) too favourable for the four in which HF replaces a borate's OH, and 6 (47%) off on average for the rest.", "smiles": "O + [OH][Ti]([OH])([OH])[O][Ti]([OH])([OH])[OH] >> [OH][Ti]([OH])([OH])[OH] + [OH][Ti]([OH])([OH])[OH]", "free_energy_at_25_C_kJ_per_mol": {"ωB97M-V": 10.6, "PBE0-D3(BJ)": 14.3, "r²SCAN-D4": 14.1, "LC-ωPBE-D3(BJ)": 12.0, "CCSD(T)": 25.3, "ωB97M-V in C-PCM": 9.7}, "energy_without_thermal_terms_by_ωB97M-V_kJ_per_mol": 41.7}, "starts_in_the_search": 11422, "series": ["M(OH)₃–OM(OH)₃, in which what changes is the element M", "Ti(OH)₃–OTi(OH)₃ with each etchant"], "structures_ang": {"the separate cluster": ["O -1.790 0.089 1.139", "Ti -1.067 1.429 0.166", "O -0.587 2.858 1.194", "O -2.197 2.038 -1.131", "O 0.405 0.627 -0.563", "Ti 1.207 -0.985 -0.468", "O 2.856 -0.917 0.282", "O 0.030 -1.947 0.574", "O 1.415 -1.752 -2.107", "H -1.312 -0.775 1.121", "H -0.229 2.789 2.094", "H -2.827 1.477 -1.610", "H 3.134 -0.312 0.989", "H 0.258 -2.747 1.076", "H 0.703 -1.872 -2.757"], "the reactants' complex": ["O -0.356 2.085 -1.940", "Ti -0.748 1.451 -0.452", "O -1.152 0.945 2.022", "O -2.657 1.295 -0.446", "O -0.378 -0.402 -0.659", "Ti 0.187 -2.065 -0.628", "O 1.347 -1.989 -2.094", "O 1.513 -2.408 0.697", "O -0.978 -3.334 -1.361", "O 3.219 1.441 -1.275", "O -3.203 -0.797 1.100", "O -1.043 3.427 0.545", "O -1.078 -2.433 1.189", "O 1.198 1.691 0.460", "O 1.579 0.510 -3.230", "O 1.330 -0.261 2.349", "H -1.891 0.307 2.008", "H -0.368 0.433 2.317", "H -3.149 1.547 -1.241", "H 1.815 -2.769 -2.431", "H 2.426 -2.447 0.373", "H -1.648 -3.735 -0.786", "H 2.714 1.121 -2.069", "H 3.611 2.286 -1.543", "H -4.135 -0.952 1.307", "H -3.163 -0.054 0.436", "H -1.235 3.285 1.488", "H -0.264 4.006 0.525", "H -1.914 -1.894 1.160", "H -0.628 -2.163 2.005", "H 1.964 1.629 -0.179", "H 1.378 1.027 1.172", "H 1.473 -0.407 -2.881", "H 0.821 1.017 -2.857", "H 1.946 -0.299 3.095", "H 1.465 -1.093 1.821"], "saddle 1": ["O -0.020 1.710 -0.857", "Ti 0.780 1.039 0.788", "O -1.218 1.050 1.574", "O 2.548 1.678 0.679", "O 0.968 -0.543 0.283", "Ti -1.544 -1.933 -0.552", "O -0.947 -2.847 1.014", "O -2.677 -0.721 0.455", "O -2.528 -2.948 -1.404", "O 0.382 -2.396 -1.407", "O 1.715 1.303 -2.921", "O 0.508 -0.971 -3.738", "O 1.067 0.629 2.914", "O -1.398 -0.284 -1.910", "O 0.407 3.367 1.692", "O -0.196 -1.661 3.322", "H 2.583 1.156 -2.516", "H -1.843 0.359 1.147", "H 2.733 2.583 0.971", "H -1.214 -3.767 1.151", "H -1.320 0.965 2.533", "H -0.945 0.523 -1.517", "H 0.514 -2.068 -2.328", "H 0.897 -1.763 -0.829", "H -3.427 -0.320 -0.008", "H 1.109 1.497 -2.158", "H 0.523 -1.116 -4.695", "H 2.003 0.561 3.158", "H -0.393 2.605 -0.842", "H -0.886 -0.489 -2.727", "H 1.046 -0.155 -3.555", "H 0.650 -0.260 3.128", "H 0.828 4.074 1.178", "H -0.539 3.583 1.682", "H -0.451 -2.108 2.467", "H 0.284 -2.332 3.829"], "the products' complex": ["O 0.022 1.642 -0.845", "Ti 0.884 1.029 0.790", "O -1.113 0.882 1.575", "O 2.573 1.858 0.723", "O 1.272 -0.511 0.269", "Ti -1.698 -1.882 -0.587", "O -1.181 -2.701 1.054", "O -2.816 -0.587 0.330", "O -2.644 -2.920 -1.455", "O 0.274 -2.316 -1.267", "O 1.736 1.263 -2.934", "O 0.536 -1.042 -3.675", "O 1.171 0.622 2.912", "O -1.437 -0.259 -1.962", "O 0.295 3.319 1.704", "O -0.034 -1.704 3.301", "H 2.615 1.145 -2.544", "H -1.818 0.338 1.077", "H 2.637 2.774 1.033", "H -1.356 -3.644 1.187", "H -1.230 0.686 2.516", "H -0.943 0.511 -1.540", "H 0.458 -2.044 -2.197", "H 0.815 -1.681 -0.695", "H -3.441 -0.072 -0.201", "H 1.140 1.450 -2.162", "H 0.594 -1.249 -4.619", "H 2.107 0.596 3.167", "H -0.371 2.528 -0.823", "H -0.896 -0.500 -2.750", "H 1.078 -0.223 -3.519", "H 0.791 -0.285 3.122", "H 0.568 4.070 1.154", "H -0.671 3.387 1.758", "H -0.434 -2.060 2.460", "H 0.519 -2.421 3.644"]}, "run_times": ["search by a learned potential (OrbMol-v2) plus a model of solvation (36 atoms): 984 s on 32 vCPUs (Intel Xeon).", "convergence of saddles, with the descents to their ends, by B3LYP-D4 in C-PCM water, in PySCF, 3 runs (36 atoms): 1,014 to 1,736 s each on 16 vCPUs (AMD EPYC, Intel Xeon).", "relaxation of the lowest candidates by B3LYP-D4 in C-PCM water, in PySCF, 5 runs (36 atoms): 399 to 1,141 s each on 16 vCPUs (AMD EPYC, Intel Xeon).", "search by a learned potential (OrbMol-v2) plus a model of solvation, 5 runs (15 to 36 atoms): 144 to 1,302 s each on 16 vCPUs (AMD EPYC).", "vibrations by B3LYP-D4 in C-PCM water, in PySCF, 6 runs (36 atoms): 904 to 2,698 s each on 32 vCPUs (AMD EPYC, Intel Xeon).", "def2-TZVPD single points in PySCF, in four functionals in SMD water, and in ωB97M-V also in C-PCM and a vacuum, 8 runs (36 atoms): 1,752 to 3,199 s each on 8 vCPUs (AMD EPYC, Intel Xeon).", "relaxation of the lowest candidates by B3LYP-D4 in C-PCM water, in PySCF (15 atoms): 377 s on 8 vCPUs (Intel Xeon).", "vibrations by B3LYP-D4 in C-PCM water, in PySCF, 2 runs (15 to 21 atoms): 243 to 313 s each on 16 vCPUs (AMD EPYC).", "relaxation of the lowest candidates by B3LYP-D4 in C-PCM water, in PySCF, 3 runs (3 to 21 atoms): 17 to 242 s each on 4 vCPUs (AMD EPYC).", "search by a learned potential (OrbMol-v2) plus a model of solvation, 2 runs (3 to 9 atoms): 10 to 205 s each on 4 vCPUs (AMD EPYC, Intel Xeon).", "vibrations by B3LYP-D4 in C-PCM water, in PySCF, 2 runs (3 to 9 atoms): 7 to 149 s each on 4 vCPUs (AMD EPYC).", "def2-TZVPD single points in PySCF, in four functionals in SMD water, and in ωB97M-V also in C-PCM and a vacuum, 4 runs (3 to 21 atoms): 18 to 500 s each on 4 vCPUs (AMD EPYC)."]}